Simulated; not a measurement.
{"formula": "Ni3AuAs8", "space_group": "R-3", "property": "electric field gradients and quadrupole couplings", "method": {"name": "r²SCAN", "program": "dft", "known_error": "In our tests on 74 crystals, 83 quadrupole couplings of various elements lay typically 10% from the measured ones, and within 25% four times in five, though small ones can be far off."}, "notes": ["Spin–orbit coupling is left out, which can move the gradients at and beside Au. In our tests it moved some heavy elements' by next to nothing, and Bi's in Bi₂Se₃ by over half."], "caution": "Some of these results are doubtful; see the notes after them.", "values": {"sites": null}, "structure": {"cell": {"a": 8.307, "c": 10.123}, "sites": [["Ni", "9d", 0.5, 0, 0.5], ["Au", "3b", 0, 0, 0.5], ["As", "6c", 0, 0, 0.1218], ["As", "18f", 0.005, 0.2663, 0.367]], "relaxed_in": "r²SCAN", "starting_structure": "a calculated one, made by putting other elements into a structure from the Materials Project or the Crystallography Open Database and relaxing it with the learned potential PET-OMat"}, "ground_state": {"method": "r²SCAN", "program": "dft", "energy_above_hull_meV_per_atom": 20, "magnetic_order": "none"}, "notes_on_the_results": {"notes": ["The gradients are for atoms at rest. Vzz is the tensor's principal value of largest size, in 10²¹ V/m², and η its asymmetry. C_Q is the size of eQVzz/h, for ¹⁹⁷Au, which has spin 3/2 and Q = +547 mb (Stone, IAEA, INDC(NDS)-0833, 2021). A site's number counts its element's sites in the structure's order. None is given as a value, since a gradient at Au didn't settle.", "The gradient at Au didn't settle, since its Vzz of about +0.25 changes by 0.12 on a coarser mesh of k-points.", "Vzz at other sites: Ni −2.30, As1 +5.19, As2 −7.73.", "At another element's site that isn't called unsure, a coarser mesh of k-points may change the gradient by up to a quarter, or by 0.04 × 10²¹ V/m² where it is small."]}, "run_times": {"this_property": ["r²SCAN single point with electric field gradients, 2 runs (12 atoms, 800 eV cutoff): 32 s (432 k-points) and 66 s (1,024 k-points) on 16 vCPUs (AMD EPYC)."]}}